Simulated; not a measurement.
{"material": "amorphous Si₀.₉Mg₀.₁O₁.₉ on monolayer MoS₂", "family": "amorphous insulators on monolayer channels", "design": {"channel": "MoS2", "host": "Si", "guest": "Mg", "share": 0.1, "nitrogen": 0}, "what": "one periodic stack of amorphous Si₀.₉Mg₀.₁O₁.₉ and monolayer MoS₂, with two interfaces", "formula": "Mg4Mo12H8O88S24Si40", "method": "A stack is periodic, with one perfect trigonal prismatic sheet of 12 formula units between the two faces of a film of the insulator. The film was melted and quenched alone by the learned potential PET-MAD, with every mass set to 25 u, and four hydrogens on each face, which extra anions balance (two H₂O in an oxide). Restraints kept it within 21 Å, the anions apart, and each hydrogen on an anion near its face. That potential, with D3's dispersion, laid the sheet on the film and set the stack's height. Then r²SCAN+rVV10 relaxed its atoms for up to about eight steps at Γ, and r²SCAN at one other k-point lined up the sheet and the film's middle by the potentials at their atoms. The insulator's edges are medians over 6 cells of the glass alone, which PET-MAD quenched and r²SCAN relaxed. They are from PBE0 with 1/ε∞ of exact exchange, in one snapshot of PET-MAD's zero-point and 300 K vibrations. The sheet is cut from the 2H crystal, as r²SCAN+rVV10 relaxes that. Its edges are the free sheet's in HSE06, each moved as spin–orbit coupling moves r²SCAN's. The code is our DFT code, but for the crystal, the spin–orbit shifts and the glass's ε∞, which are VASP's.", "check_against_measurements": {"summary": "This method failed its check, against 20 barriers for holes by photoemission on MoS₂ and WS₂ of one or more layers. A change of insulator was 1.31 eV off (root mean square), where 0.5 was allowed and predicting no change gives 1.28. The values were 1.0 eV off, and the worst, one each of TiO₂ and ZnO, 2.5 eV. Three changes of channel on silica were 0.95 eV off, against 0.57. Six conduction edges by internal photoemission were from 0.4 eV too low to 1.4 eV too high. These figures are from before hydrogen was tethered to the anions in the melt. The channel's gap, which the barrier for electrons subtracts, is unchecked, as are the density, the permittivity and the bonds.", "properties": {}}, "caveats": ["The barriers rest on the dipoles of the film's faces, which the potential and the assumed amount of hydrogen set, and the standard errors leave that out. The potential feels no long-range field, and nothing keeps a film unpolarised. So a stack's barriers are for the film's middle, between faces whose own can differ by 2 eV. An insulator that is grown on a sheet may meet it quite differently, and its screening of the sheet's gap isn't included.", "A stack has a gap if r²SCAN gives it over 0.3 eV at its one k-point. The others are averaged in, and the mean is unsound if they are the majority.", "By our own rule, a cell is partly crystallised if its cations' strongest Bragg peak is over half a perfect crystal's. Glassy ones have 0.15 to 0.4 of it, and some lie between.", "The hybrid's gaps of these glasses can miss those of real films by about 2 eV either way. Silica's is 9.9 eV against a measured 8.9 (Afanas'ev and Stesmans, 2000).", "The quick quench leaves defects in some films, such as molecules of water, or silicon with under four anions."], "against_photoemission": "This very pair wasn't compared. In the check's SiO₂ on monolayer MoS₂, the insulator's conduction edge over the channel's valence edge is 1.41 eV above one group's measured value. In the check's SiO₂ on multilayer MoS₂, the insulator's conduction edge over the channel's valence edge is 0.97 eV above one group's measured value. This design may miss by another amount.", "this_stack": {"electron_barrier_ev": 3.044, "hole_barrier_ev": 3.734, "r2scan_gap_at_one_k_point_ev": 2.129}, "mean_of_all_stacks": {"electron_barrier_ev": 2.899, "hole_barrier_ev": 3.879, "percent_with_a_gap": 100.0}, "partly_crystallised": false, "strongest_bragg_peak_of_the_cations": 0.189, "closest_pair_across_without_hydrogen": {"atoms": "S–O", "angstrom": 3.01}, "hydrogens_on_no_anion": 0, "oxygens_with_two_or_more_hydrogens": 0, "silicons_with_under_four_anions": 1, "quench_ps": 13.8, "structure_from_learned_potential": {"lattice_angstrom": [[11.0, 0.0, 0.0], [-5.5, 9.526, 0.0], [0.0, 0.0, 26.628]], "sites_fractional": [["Mo", 0.1687, 0.6621, 0.0585], ["S", 0.8399, 0.3333, 0.0026], ["S", 0.8377, 0.3314, 0.1178], ["Mo", 0.3366, 0.998, 0.0584], ["S", 0.0029, 0.6638, 0.0006], ["S", 0.0049, 0.6657, 0.1175], ["Mo", 0.1707, 0.1645, 0.0594], ["S", 0.8368, 0.8303, 0.0003], ["S", 0.8375, 0.8306, 0.1174], ["Mo", 0.3373, 0.498, 0.0594], ["S", 0.0048, 0.1649, 0.001], ["S", 0.0041, 0.1637, 0.1179], ["Mo", 0.5052, 0.8303, 0.058], ["S", 0.1708, 0.4964, 0.0006], ["S", 0.1712, 0.4987, 0.1179], ["Mo", 0.5037, 0.3314, 0.0595], ["S", 0.1701, 0.9986, 0.0004], ["S", 0.1706, 0.9973, 0.1173], ["Mo", 0.6705, 0.6643, 0.059], ["S", 0.337, 0.3315, 0.0013], ["S", 0.3369, 0.3315, 0.1182], ["Mo", 0.8374, 0.997, 0.059], ["S", 0.5038, 0.6628, 0.0003], ["S", 0.5046, 0.6656, 0.1173], ["Mo", 0.6706, 0.1636, 0.0593], ["S", 0.3366, 0.8303, 1.0], ["S", 0.337, 0.8296, 0.1148], ["Mo", 0.8377, 0.4995, 0.0597], ["S", 0.5046, 0.1652, 0.001], ["S", 0.5035, 0.1635, 0.1176], ["Mo", 0.0037, 0.8307, 0.0587], ["S", 0.6705, 0.4973, 0.001], ["S", 0.6706, 0.4989, 0.1179], ["Mo", 0.0061, 0.3314, 0.0598], ["S", 0.6719, 0.9985, 0.0002], ["S", 0.6699, 0.9965, 0.1172], ["O", 0.024, 0.7162, 0.7013], ["O", 0.2304, 0.4081, 0.7415], ["Si", 0.8137, 0.9146, 0.8542], ["O", 0.7406, 0.2787, 0.4789], ["Si", 0.0471, 0.3303, 0.6422], ["O", 0.9953, 0.3971, 0.5014], ["O", 0.557, 0.3012, 0.5254], ["O", 0.8684, 0.6461, 0.8867], ["O", 0.226, 0.2753, 0.855], ["O", 0.2862, 0.5055, 0.2516], ["O", 0.7499, 0.7017, 0.4329], ["O", 0.6424, 0.1005, 0.2429], ["O", 0.5407, 0.4334, 0.6069], ["O", 0.326, 0.2897, 0.5434], ["Si", 0.5693, 0.203, 0.4824], ["Si", 0.8488, 0.1434, 0.7795], ["O", 0.9889, 0.9338, 0.4503], ["O", 0.6913, 0.2105, 0.9024], ["O", 0.6654, 0.8281, 0.7021], ["O", 0.9938, 0.1716, 0.7558], ["O", 0.2736, 0.5177, 0.5164], ["O", 0.8843, 0.2736, 0.6573], ["O", 0.1909, 0.9418, 0.6559], ["O", 0.8948, 0.4521, 0.7238], ["O", 0.4338, 0.1581, 0.2476], ["O", 0.4377, 0.2695, 0.8994], ["O", 0.7877, 0.9606, 0.4162], ["O", 0.3186, 0.7868, 0.4931], ["Si", 0.3864, 0.2272, 0.3978], ["O", 0.5329, 0.6389, 0.3056], ["Mg", 0.8553, 0.5217, 0.2957], ["Si", 0.4056, 0.2372, 0.7433], ["O", 0.2414, 0.0606, 0.4883], ["Si", 0.1478, 0.9747, 0.4394], ["Si", 0.7397, 0.7758, 0.6608], ["O", 0.5869, 0.1296, 0.8166], ["O", 0.0682, 0.3458, 0.5817], ["Si", 0.4172, 0.2718, 0.2804], ["O", 0.9935, 0.7481, 0.6009], ["Si", 0.764, 0.9718, 0.3574], ["O", 0.4961, 0.9062, 0.7505], ["O", 0.7107, 0.5381, 0.3325], ["Si", 0.7252, 0.2553, 0.8441], ["O", 0.531, 0.8541, 0.5548], ["O", 0.0942, 0.1918, 0.502], ["O", 0.7024, 0.8006, 0.6049], ["O", 0.6923, 0.611, 0.6731], ["Si", 0.0265, 0.5378, 0.3883], ["Si", 0.3675, 0.588, 0.3043], ["Si", 0.8723, 0.4337, 0.4864], ["O", 0.3727, 0.3453, 0.4258], ["O", 0.2779, 0.4408, 0.3365], ["Mg", 0.9337, 0.1949, 0.5283], ["Si", 0.5901, 0.6413, 0.8274], ["O", 0.473, 0.3704, 0.7051], ["Si", 0.4446, 0.8685, 0.3455], ["O", 0.1456, 0.489, 0.6636], ["O", 0.8401, 0.3451, 0.2862], ["O", 0.4069, 0.1632, 0.6083], ["O", 0.8338, 0.901, 0.3221], ["O", 0.3829, 0.8959, 0.2259], ["Si", 0.5651, 0.074, 0.7587], ["O", 0.7659, 0.9265, 0.2269], ["Si", 0.5242, 0.7789, 0.7348], ["Si", 0.6986, 0.9002, 0.5592], ["O", 0.4418, 0.2931, 0.8002], ["O", 0.4393, 0.2621, 0.3395], ["O", 0.9852, 0.6218, 0.3491], ["Si", 0.0272, 0.8182, 0.6576], ["Si", 0.424, 0.901, 0.5333], ["O", 0.1592, 0.6082, 0.7506], ["Si", 0.206, 0.3553, 0.2837], ["Si", 0.1872, 0.136, 0.5277], ["O", 0.3226, 0.9143, 0.5754], ["O", 0.1757, 0.6155, 0.417], ["O", 0.9039, 0.511, 0.4319], ["Si", 0.9216, 0.2865, 0.3188], ["O", 0.4671, 0.1304, 0.7333], ["O", 0.7453, 0.4095, 0.8361], ["Si", 0.462, 0.2982, 0.5715], ["O", 0.3906, 0.666, 0.7024], ["O", 0.4715, 0.5042, 0.8554], ["Mg", 0.822, 0.6181, 0.3923], ["Si", 0.2615, 0.7765, 0.4374], ["O", 0.999, 0.9125, 0.2463], ["O", 0.1024, 0.2321, 0.6664], ["Si", 0.1425, 0.2422, 0.7261], ["Si", 0.8157, 0.8562, 0.4529], ["O", 0.3929, 0.8699, 0.4016], ["Si", 0.5968, 0.4436, 0.664], ["O", 0.5339, 0.4271, 0.2594], ["O", 0.7928, 0.0635, 0.5687], ["Si", 0.8245, 0.5783, 0.8312], ["O", 0.9554, 0.9601, 0.8785], ["O", 0.1469, 0.8277, 0.4345], ["Si", 0.9699, 0.6026, 0.5786], ["O", 0.8968, 0.4928, 0.6228], ["O", 0.8713, 0.5403, 0.5284], ["O", 0.7575, 0.8628, 0.5083], ["Si", 0.2341, 0.544, 0.7156], ["O", 0.5041, 0.2021, 0.4283], ["O", 0.1485, 0.0354, 0.5761], ["Si", 0.4773, 0.0389, 0.2565], ["Si", 0.8391, 0.8635, 0.2629], ["O", 0.823, 0.1332, 0.3419], ["O", 0.2597, 0.2472, 0.2686], ["O", 0.962, 0.6368, 0.796], ["Mg", 0.2937, 0.3849, 0.4795], ["O", 0.5265, 0.6952, 0.7845], ["O", 0.2353, 0.1678, 0.7361], ["O", 0.7147, 0.6184, 0.8048], ["O", 0.0011, 0.3906, 0.3666], ["O", 0.3439, 0.7145, 0.3206], ["O", 0.2341, 0.0778, 0.3934], ["O", 0.0383, 0.2742, 0.2842], ["O", 0.7596, 0.6904, 0.2555], ["O", 0.7293, 0.134, 0.7404], ["O", 0.5134, 0.049, 0.5042], ["O", 0.1167, 0.6088, 0.565], ["O", 0.7827, 0.9912, 0.8091], ["O", 0.9101, 0.8624, 0.6694], ["O", 0.5993, 0.8916, 0.3457], ["Si", 0.2682, 0.0088, 0.6033], ["O", 0.6721, 0.3479, 0.6688], ["O", 0.8646, 0.2558, 0.8224], ["Si", 0.3929, 0.3324, 0.8525], ["O", 0.4403, 0.9914, 0.3148], ["Si", 0.0122, 0.6064, 0.7432], ["O", 0.6711, 0.7728, 0.8676], ["Si", 0.6293, 0.5729, 0.2901], ["Si", 0.133, 0.4825, 0.5414], ["Si", 0.8337, 0.3865, 0.6691], ["H", 0.7244, 0.9824, 0.2376], ["H", 0.3928, 0.8894, 0.1902], ["H", 0.0702, 0.0086, 0.2521], ["H", 0.7107, 0.1944, 0.2557], ["H", 0.917, 0.7478, 0.8898], ["H", 0.756, 0.2711, 0.928], ["H", 0.1624, 0.1796, 0.8653], ["H", 0.5118, 0.2474, 0.897]]}, "structure_after_r2scan": {"lattice_angstrom": [[11.0, 0.0, 0.0], [-5.5, 9.526, 0.0], [0.0, 0.0, 26.628]], "sites_fractional": [["Mo", 0.1714, 0.6558, 0.0617], ["S", 0.841, 0.3256, 0.0047], ["S", 0.8391, 0.3236, 0.1211], ["Mo", 0.3393, 0.9914, 0.0615], ["S", 0.0052, 0.6572, 0.0035], ["S", 0.0066, 0.658, 0.1211], ["Mo", 0.173, 0.1578, 0.0626], ["S", 0.8398, 0.8243, 0.0035], ["S", 0.84, 0.8246, 0.1207], ["Mo", 0.3398, 0.4915, 0.0626], ["S", 0.0071, 0.1579, 0.0037], ["S", 0.0062, 0.1571, 0.1213], ["Mo", 0.5078, 0.8242, 0.061], ["S", 0.173, 0.4897, 0.0035], ["S", 0.1729, 0.4911, 0.1212], ["Mo", 0.5061, 0.3244, 0.0627], ["S", 0.1725, 0.9918, 0.0032], ["S", 0.1738, 0.9909, 0.1209], ["Mo", 0.6731, 0.6575, 0.0622], ["S", 0.3394, 0.3248, 0.0042], ["S", 0.3395, 0.3248, 0.1215], ["Mo", 0.8399, 0.9913, 0.0622], ["S", 0.5066, 0.6562, 0.0031], ["S", 0.5073, 0.6591, 0.1208], ["Mo", 0.6723, 0.1569, 0.0621], ["S", 0.3389, 0.8235, 0.0028], ["S", 0.34, 0.8228, 0.1181], ["Mo", 0.8394, 0.4917, 0.0626], ["S", 0.5062, 0.1585, 0.0037], ["S", 0.5056, 0.1563, 0.1208], ["Mo", 0.0067, 0.8246, 0.0622], ["S", 0.6725, 0.4903, 0.0037], ["S", 0.6729, 0.4915, 0.1213], ["Mo", 0.0073, 0.3241, 0.0626], ["S", 0.6746, 0.992, 0.0028], ["S", 0.6721, 0.9901, 0.1204], ["O", 0.02, 0.7154, 0.6996], ["O", 0.2277, 0.4093, 0.7404], ["Si", 0.8089, 0.9128, 0.8531], ["O", 0.7427, 0.284, 0.4784], ["Si", 0.0435, 0.33, 0.641], ["O", 0.998, 0.4034, 0.4997], ["O", 0.5586, 0.3008, 0.5272], ["O", 0.8601, 0.6352, 0.8855], ["O", 0.2232, 0.2736, 0.855], ["O", 0.2899, 0.5043, 0.2555], ["O", 0.7624, 0.7073, 0.4282], ["O", 0.6356, 0.0929, 0.2406], ["O", 0.5372, 0.4348, 0.6075], ["O", 0.3263, 0.2906, 0.5431], ["Si", 0.5714, 0.206, 0.483], ["Si", 0.8458, 0.1426, 0.7792], ["O", 0.9936, 0.9417, 0.4492], ["O", 0.6881, 0.2203, 0.9021], ["O", 0.6629, 0.8294, 0.7001], ["O", 0.9917, 0.1739, 0.7552], ["O", 0.2749, 0.5218, 0.5176], ["O", 0.88, 0.273, 0.6551], ["O", 0.1885, 0.9422, 0.655], ["O", 0.8948, 0.4521, 0.722], ["O", 0.4425, 0.169, 0.2498], ["O", 0.4368, 0.2733, 0.9002], ["O", 0.7892, 0.9628, 0.415], ["O", 0.3142, 0.79, 0.4931], ["Si", 0.3913, 0.2338, 0.3981], ["O", 0.5259, 0.6264, 0.3157], ["Mg", 0.8768, 0.5312, 0.2898], ["Si", 0.4029, 0.2376, 0.7435], ["O", 0.2449, 0.0637, 0.4869], ["Si", 0.1517, 0.9799, 0.4376], ["Si", 0.7383, 0.7769, 0.6595], ["O", 0.5837, 0.1258, 0.8165], ["O", 0.0649, 0.3463, 0.5804], ["Si", 0.4234, 0.2813, 0.282], ["O", 0.9905, 0.7492, 0.5999], ["Si", 0.7623, 0.973, 0.3562], ["O", 0.4942, 0.9068, 0.7487], ["O", 0.7414, 0.571, 0.3206], ["Si", 0.7212, 0.2551, 0.8432], ["O", 0.5317, 0.8534, 0.5524], ["O", 0.0968, 0.1953, 0.5009], ["O", 0.7021, 0.7997, 0.6031], ["O", 0.6918, 0.6129, 0.6728], ["Si", 0.0296, 0.5378, 0.3869], ["Si", 0.3641, 0.5843, 0.3093], ["Si", 0.8746, 0.4397, 0.4841], ["O", 0.374, 0.3486, 0.4269], ["O", 0.2655, 0.4379, 0.3408], ["Mg", 0.9342, 0.1981, 0.5256], ["Si", 0.5865, 0.6414, 0.8261], ["O", 0.4731, 0.3734, 0.7062], ["Si", 0.444, 0.8694, 0.3456], ["O", 0.141, 0.4885, 0.6627], ["O", 0.8421, 0.3458, 0.2838], ["O", 0.4043, 0.1649, 0.6092], ["O", 0.8321, 0.9038, 0.3205], ["O", 0.3644, 0.9014, 0.2274], ["Si", 0.5627, 0.0741, 0.7581], ["O", 0.814, 0.9829, 0.2263], ["Si", 0.5218, 0.7792, 0.7332], ["Si", 0.699, 0.8974, 0.5566], ["O", 0.437, 0.2887, 0.8007], ["O", 0.4533, 0.2773, 0.3411], ["O", 0.9987, 0.6258, 0.3461], ["Si", 0.0248, 0.8192, 0.6565], ["Si", 0.425, 0.9029, 0.5326], ["O", 0.1578, 0.6108, 0.7493], ["Si", 0.2041, 0.3535, 0.2868], ["Si", 0.1887, 0.1374, 0.5262], ["O", 0.3268, 0.9175, 0.5758], ["O", 0.1764, 0.6157, 0.4174], ["O", 0.9054, 0.5148, 0.4292], ["Si", 0.9191, 0.2852, 0.3178], ["O", 0.465, 0.1312, 0.7329], ["O", 0.7401, 0.4067, 0.8304], ["Si", 0.461, 0.2994, 0.5721], ["O", 0.3883, 0.6656, 0.7008], ["O", 0.4673, 0.5033, 0.8531], ["Mg", 0.8384, 0.6336, 0.3846], ["Si", 0.2605, 0.7781, 0.4367], ["O", 0.9846, 0.8817, 0.2476], ["O", 0.0991, 0.2322, 0.6655], ["Si", 0.1399, 0.2433, 0.7253], ["Si", 0.8199, 0.8585, 0.4505], ["O", 0.3943, 0.8716, 0.4021], ["Si", 0.5951, 0.4453, 0.6644], ["O", 0.533, 0.4351, 0.2587], ["O", 0.795, 0.0611, 0.5652], ["Si", 0.8196, 0.5759, 0.8289], ["O", 0.9503, 0.9587, 0.8778], ["O", 0.1471, 0.8309, 0.432], ["Si", 0.9673, 0.6039, 0.5775], ["O", 0.8894, 0.4913, 0.6205], ["O", 0.8741, 0.5467, 0.5259], ["O", 0.7558, 0.856, 0.5058], ["Si", 0.2313, 0.545, 0.7144], ["O", 0.5063, 0.2063, 0.4291], ["O", 0.1488, 0.0347, 0.5741], ["Si", 0.4736, 0.0412, 0.2568], ["Si", 0.8364, 0.8746, 0.2601], ["O", 0.8161, 0.1336, 0.3413], ["O", 0.2621, 0.2481, 0.2736], ["O", 0.9588, 0.6377, 0.7943], ["Mg", 0.2915, 0.3879, 0.4798], ["O", 0.5245, 0.6969, 0.783], ["O", 0.2331, 0.1692, 0.735], ["O", 0.7122, 0.6202, 0.8033], ["O", 0.9971, 0.3876, 0.3664], ["O", 0.3417, 0.7145, 0.3215], ["O", 0.2396, 0.0837, 0.3918], ["O", 0.037, 0.2714, 0.2848], ["O", 0.7192, 0.7115, 0.2466], ["O", 0.7274, 0.1357, 0.7399], ["O", 0.5161, 0.0507, 0.5036], ["O", 0.1149, 0.61, 0.5655], ["O", 0.7798, 0.9887, 0.8073], ["O", 0.9087, 0.8647, 0.6684], ["O", 0.5973, 0.8895, 0.3454], ["Si", 0.2678, 0.0097, 0.6027], ["O", 0.6693, 0.3485, 0.6687], ["O", 0.8605, 0.2522, 0.823], ["Si", 0.3901, 0.3318, 0.8527], ["O", 0.4412, 0.9936, 0.3152], ["Si", 0.0098, 0.6068, 0.7418], ["O", 0.6661, 0.7717, 0.8666], ["Si", 0.629, 0.5857, 0.2862], ["Si", 0.1324, 0.4853, 0.5412], ["Si", 0.8306, 0.3866, 0.6676], ["H", 0.7432, 0.0097, 0.2321], ["H", 0.3717, 0.887, 0.192], ["H", 0.0706, 0.9674, 0.2546], ["H", 0.7067, 0.1873, 0.2516], ["H", 0.909, 0.7358, 0.891], ["H", 0.7571, 0.2766, 0.9274], ["H", 0.1592, 0.1796, 0.8667], ["H", 0.5155, 0.2575, 0.9002]]}, "definitions": "The barrier for holes is the channel's valence edge less the insulator's, and that for electrons is the insulator's conduction edge less the channel's. By our own rule, the glass's valence edge passes over one filled level for every 20 anions, which in oxides usually puts it 0.2 to 0.7 eV under the highest, and with nitrogen can put it further. Its conduction edge passes over up to as many empty levels that are spread over fewer than ten atoms.", "run_times": ["r²SCAN and HSE06 on the channel in our DFT code, 2 runs (3 to 12 atoms): 8 to 30 s each on 16 vCPUs (AMD EPYC, Intel Xeon).", "melt, quench and vibrations of the glass with PET-MAD, 6 runs (116 atoms): 1,085 to 1,237 s each on 4 vCPUs (Intel Xeon).", "r²SCAN relaxation of the glass in our DFT code, 6 runs (116 atoms): 180 to 485 s each on 16 vCPUs (AMD EPYC, Intel Xeon).", "levels of the glass in our DFT code, once with HSE06 and twice with dielectric-dependent PBE0, 6 runs (116 atoms): 208 to 313 s each on 16 vCPUs (AMD EPYC).", "melt and quench of the film with PET-MAD, 16 runs (140 atoms): 2,086 to 3,187 s each on 4 vCPUs (AMD EPYC).", "relaxation of the sheet on the film with PET-MAD and D3, 16 runs (176 atoms): 376 to 740 s each on 4 vCPUs (AMD EPYC).", "r²SCAN+rVV10 relaxation of the stack in our DFT code, 16 runs (176 atoms): 54 to 127 s each on 16 vCPUs (AMD EPYC, Intel Xeon)."]}